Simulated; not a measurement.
{"formula": "KZn4AsP2", "space_group": "R-3m", "property": "refractive index and optical absorption", "method": {"name": "r²SCAN by independent particles, moved to HSE06's gap, without excitons, local fields, phonons or spin–orbit coupling", "program": "dft", "known_error": "In our tests on 54 crystals with direct gaps over 1.2 eV, it missed the refractive index measured below the gap by 3% on average, while Abbe numbers were about a quarter too high, and absorption near the edge was often only half the measured."}, "notes": ["The onsets share the error of HSE06's gap. In our tests on 150 semiconductors to which it gave 1 to 4 eV, HSE06 missed the measured gap by 0.3 eV on average, and was up to about 1 eV too narrow in ionic ones."], "caution": "Some of these results are doubtful; see the notes after them.", "structure": {"cell": {"a": 4.054, "c": 34.715}, "sites": [["K", "3a", 0, 0, 0], ["Zn", "6c", 0, 0, 0.1982], ["Zn", "6c", 0, 0, 0.4114], ["As", "3b", 0, 0, 0.5], ["P", "6c", 0, 0, 0.266]], "relaxed_in": "r²SCAN", "starting_structure": "a calculated one from the Open Quantum Materials Database"}, "values": {"refractive_index_at_long_wavelengths": 3.13, "electronic_permittivity": 9.79, "refractive_index_at_589_nm": 3.82, "refractive_index_at_589_nm_by_polarisation": {"across c": 3.98, "along c": 3.47}, "birefringence_at_long_wavelengths": 0.228, "birefringence_at_589_nm": 0.513, "abbe_number": null, "onset_of_direct_absorption_at_1_per_μm_eV": 1.47, "onset_above_band_gap_eV": 0.28, "onset_of_direct_absorption_at_10_per_μm_eV": 2.3, "direct_absorption_at_589_nm_per_μm": 2.2, "efficiency_of_an_ideal_solar_cell_0.5_μm_thick_by_direct_absorption_percent": 22.5}, "ground_state": {"method": "r²SCAN", "program": "dft", "energy_above_hull_meV_per_atom": 10, "magnetic_order": "none"}, "notes_on_the_results": {"notes": ["Every transition is moved up by 0.38 eV, which makes the least direct gap 1.36 eV, as in HSE06. The band gap in HSE06 is 1.19 eV, and without phonons nothing is absorbed between the two.", "The transition across r²SCAN's least direct gap, at Γ, is allowed: its Kane energy 2|p|²/m is 3.50 eV, as a mean over polarisations (5.3 across c and 0.00 along c). That is summed over the 2 transitions within about 0.03 eV of the lowest.", "Some polarisation reaches 1 per μm at 1.42 eV, and at 2.20 eV all of them do, a spread of 0.78 eV. By axis, it is first reached at 1.42 eV across c and 2.20 eV along c. In between, the strongest absorption falls back to 1.7 per μm, at 1.95 eV.", "Up to 8 eV, the mean ε₂, smoothed by 0.1 eV, has peaks of 9.0 at 2.6 eV and 22 at 4.8 eV.", "Light of 589 nm lies above the direct gap, so the index there is the real part of a complex one, which we haven't tested and which can change fast with the wavelength. The mean index rises by 0.3273 from 656 to 486 nm, for an Abbe number of 8.6, which doesn't count, since the crystal absorbs at or near those wavelengths.", "Sunlight (AM1.5G) offers 40.3 mA/cm² above the band gap of 1.19 eV, of which a film 500 nm thick on a mirror, with no reflection at its front, absorbs 27.5 by direct transitions. With only the radiative loss of a perfect absorber with that gap, a film's efficiency would be 22.5%.", "Spin–orbit coupling, which is left out, narrows the band gap by 0.06 eV, and may move the onsets by as much.", "The remaining notes are on the crystal's structure and ground state.", "The crystal lies 10 meV per atom above another structure of this formula, one from our own calculations in space group Cmcm.", "At its size, the gap in r²SCAN is typically 20 to 40% too narrow, by our tests, and can be under half the real one."]}, "run_times": {"this_property": ["HSE06 single point with band energies (8 atoms, 100 k-points, bands at 3 k-points): 19 s on 16 vCPUs (AMD EPYC).", "r²SCAN single point with independent-particle optics (8 atoms, 196 k-points, 74 bands, k·p interpolation between the k-points): 26 s on 4 vCPUs (AMD EPYC).", "r²SCAN single point with independent-particle optics (8 atoms, 196 k-points, 1 k-point for the optics, 12 empty bands): 12 s on 4 vCPUs (AMD EPYC).", "Together these used 7.6 vCPU-minutes."]}}